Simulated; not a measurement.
{"formula": "Ta3FeRu2", "space_group": "P4/mmm", "property": "Bader charges", "method": {"name": "r²SCAN, with Bader's analysis of the density", "program": "our DFT code", "known_error": "In our tests on over 100 crystals, our DFT code's and VASP's mean charges of an element differed by 0.01 e in the median, and by about 0.3 e at most, in perchlorates, where our DFT code's match a calculation with all the electrons."}, "notes": ["Sites are numbered by element in the order of the structure's list, and are given only where an element's atoms differ by 0.05 e or more.", "A Bader charge is not an oxidation state: in a salt it's usually smaller, and in an alloy it also counts how the atoms share the space.", "Our own script averages the atoms' charges, and gives any maximum of the density on a bond between two like atoms of a non-metal or metalloid to those atoms.", "Electrons between the atoms, as in an electride, count as an atom's unless the density has a maximum there.", "The values leave out spin–orbit coupling.", "The remaining notes are on the crystal's structure and ground state.", "r²SCAN puts the magnetic metals Cr, Fe and Co too low in energy beside many of their compounds, so one that has been made can seem unstable, most of all where that element is among its competing phases.", "r²SCAN can give a metal moments that are too large, or that the real one lacks, and can choose the wrong order."], "values": {"mean_charges_e": {"Ta": 1.04, "Fe": -0.65, "Ru": -1.24}, "charges_of_unlike_sites_e": {"Ta1": 1.26, "Ta2": 0.94}, "mean_basin_volumes_Å3": {"Ta": 14.0, "Fe": 13.6, "Ru": 18.2}}, "structure": {"cell": {"a": 3.1, "c": 9.572}, "sites": [["Ta", "1a", 0, 0, 0], ["Ta", "2g", 0, 0, 0.3428], ["Fe", "1d", 0.5, 0.5, 0.5], ["Ru", "2h", 0.5, 0.5, 0.1649]], "relaxed_in": "r²SCAN", "starting_structure": "a calculated one from the Alexandria database"}, "ground_state": {"method": "r²SCAN", "program": "our DFT code", "energy_above_hull_meV_per_atom": 32, "magnetic_order": "antiferromagnetic"}, "run_times": {"this_property": ["Our DFT code, r²SCAN single point with Bader charges (12 atoms, 512 k-points, spin-polarised): 33 s on 16 vCPUs (Intel Xeon)."]}}